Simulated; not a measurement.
{"step": "Sc(Cp)* → Sc(cyclo[CCHCHCHCH])* + H*", "abbreviations": {"Cp": "cyclopentadienyl, C5H5"}, "face": "Al₃Sc(111)", "about": "Part of a network of reactions for the thermal atomic layer deposition of Al3Sc on itself. The slab was cut from the crystal at rev-vdW-DF2's lattice (a = 4.094 Å), and is 7.3 Å thick, with its lowest 50% of atoms held and Al and Sc outermost. In rev-vdW-DF2 it had the lowest surface energy of 9 endings of 5 low-index faces that aren't polar, each in its smallest cell, at chemical potentials midway between those of the film's equilibria with its two neighbouring solids. In rev-vdW-DF2's tests of this slab with Cl, CO and an adatom, a finer k-mesh than the energies' moved an energy of adsorption by up to 0.03 eV (2.3%), a wider cell (where the site was the same) by 0.04 eV (2.8%), and more held layers by 0.11 eV (7.6%), where the percentages are of those energies' mean size.", "method": "Plane-wave PAW DFT in our DFT code. rev-vdW-DF2 made the structures and vibrations, from starts that learned potentials proposed, and r²SCAN+rVV10, optB88-vdW and RPBE are single points on those structures. optB88-vdW is close kin to rev-vdW-DF2, so their agreement shows little, and RPBE has no dispersion, so it binds large fragments too weakly. A star marks what is adsorbed. Each fragment is alone in its cell on a clean face, where a film that grows is crowded and rough. Energies are electronic, with no zero-point energy unless they say so. The slab is Al48Sc16, with its lowest 32 atoms held, in a cell of 1.16 nm² by 25 Å, with a dipole correction. Its k-mesh is 2×2 shifted for structures and 3×3 shifted for energies, which are extrapolated from a Gaussian smearing of 0.2 eV. Each energy had a search for lower electronic states. rev-vdW-DF2's also tested for a magnet, and the other methods have spin only where it found one. Wavenumbers are with the slab held still, so by the reduced mass the stretch of a bond to one of its atoms is too low, by up to about half where that atom is much the lighter. Reactants and products are each at their lowest found, and apart, from runs that aren't among those timed here. Atoms count as bonded within 1.22 times the sum of their covalent radii plus 0.1 Å, and hollows of different stacking aren't told apart.", "search": "The learned potential PET-MAD began 18 scans and 40 guesses with the bonds half made, and refined the lowest, which it also tried at 24 other places. Another learned potential climbed from 32 copies of the lowest tops. DFT tried 3 of the lowest paths, and a lower one may exist. Moves between sites and conformers are taken to be faster than the step. One calculator jumped between all these structures, which is the likely cause of any warning on its trajectory's energy.", "known_errors": ["Against 15 barriers of small molecules on Ru, Rh, Ir and NiAl, derived from measurements (three are those of functionals that match molecular beams, one of them RPBE), the mean absolute error was 0.41 eV (46% of the mean size) in rev-vdW-DF2, 0.50 (55%) in r²SCAN+rVV10, 0.35 (39%) in optB88-vdW and 0.16 (18%) in RPBE. On average rev-vdW-DF2 put the 7 from the gas 0.56 eV (77%) too low, the 5 splittings on the surface 0.29 eV (31%) too low and the 3 recombinations 0.28 eV (22%) too high. In rev-vdW-DF2, 29 differences between them of over 0.2 eV (0.87 on average) were 58% off, and 86% had the right sign. So rev-vdW-DF2 missed our pass mark (0.2 eV and 25%, with differences under 50% off and 85% right in sign). RPBE met it. Trends between faces are barely tested. No measured case had a halogen, a precursor or a large ligand, or was on Mo or a silicide.", "In all 26 whole reactions that were checked against tabulated enthalpies (of metal halides, carbonyls and RuO₄), all four methods put the way from the gaseous precursor to the film too far uphill, by a mean 1.6 to 1.9 eV a molecule (47% to 57% of the mean size). Their spread doesn't show this error, and how it's shared among the steps is unknown.", "A random 162 steps were searched again on PET-MAD alone, about three times as hard and from another seed. In rev-vdW-DF2 its top was over 0.1 eV lower (about 14% of a typical barrier) in 24, and that much higher in 11. Only 10 of the lower ones were converged saddles that lead to the products, and those were at most 0.5 eV lower.", "As a test of the program alone, VASP made r²SCAN+rVV10 single points on the same structures for 1099 steps of smaller fragments without spin. Its barriers differed from our DFT code's by a mean 0.004 eV (0.6% of their mean size), and by at most 0.03."], "outcome": "The top is a saddle that was converged on DFT's forces, with a negative curvature along its mode. DFT relaxations from its two sides gave the structures before and after it. Those could stop at 0.05 eV/Å, so either may be a shelf and no true minimum.", "top_above_the_reactants_eV": {"rev-vdW-DF2": 1.15, "r²SCAN+rVV10": 1.26, "optB88-vdW": 1.18, "RPBE": 1.38, "range": "0.23 eV, 19% of their mean size (0.11 eV without RPBE)"}, "reaction_energy_eV": {"rev-vdW-DF2": 0.12, "r²SCAN+rVV10": 0.14, "optB88-vdW": 0.14, "RPBE": 0.51, "range": "0.39 eV, 171% of their mean size (0.02 eV without RPBE)", "signs": "agree"}, "rates": {"about": "By transition-state theory, at kT/h over the highest in free energy of the top and the two sides, with no tunnelling, diffusion or count of equivalent paths. Where two fragments meet, a constant is per site, and is to be multiplied by both coverages. The adsorbate's atoms vibrate harmonically on a rigid slab, with imaginary modes and those under 50 cm⁻¹ raised to that, which understates the entropy of what is loosely bound.", "°C": [200, 300, 400], "forward": {"rev-vdW-DF2_zero_point_change_to_the_top_eV": -0.2, "rev-vdW-DF2_prefactor_over_the_top_at_300_°C_per_s": "2.4e+12", "log10_rate_constant_per_s": {"rev-vdW-DF2": [2.2, 4.0, 5.3], "r²SCAN+rVV10": [1.0, 3.0, 4.5], "optB88-vdW": [1.8, 3.7, 5.1], "RPBE": [-0.2, 2.0, 3.6], "range": [2.4, 2.0, 1.7], "range_without_RPBE": [1.2, 1.0, 0.8]}}, "backward": {"rev-vdW-DF2_zero_point_change_to_the_top_eV": -0.04, "rev-vdW-DF2_prefactor_over_the_top_at_300_°C_per_s": "3.0e+13", "log10_rate_constant_per_s": {"rev-vdW-DF2": [2.8, 4.8, 6.1], "r²SCAN+rVV10": [1.9, 4.0, 5.4], "optB88-vdW": [2.8, 4.7, 6.1], "RPBE": [4.6, 6.2, 7.4], "range": [2.7, 2.2, 2.0], "range_without_RPBE": [0.9, 0.8, 0.7]}}}, "in_rev-vdW-DF2": {"apart": {"Sc(Cp)*": "Sc to 3 Al and 1 Sc", "Sc(cyclo[CCHCHCHCH])*": "Sc to 3 Al and 1 Sc; C to 1 Al and 1 Sc; C to 1 Sc; H to 1 Sc", "H*": "H to 2 Al and 1 Sc"}, "along_the_path": {"before": {"eV_against_the_top_on_the_structures_mesh": -1.16, "parting_C2–H3_Å": 1.1, "bonded": "Sc to 3 Al"}, "top": {"eV_against_the_top_on_the_structures_mesh": 0.0, "parting_C2–H3_Å": 1.72, "bonded": "Sc to 3 Al and 1 Sc; C to 1 Sc; H to 1 Al and 1 Sc"}, "after": {"eV_against_the_top_on_the_structures_mesh": -0.52, "parting_C2–H3_Å": 2.95, "bonded": "Sc to 3 Al and 1 Sc; C to 1 Sc; H to 2 Al and 1 Sc"}}, "at_the_top": {"bonds_to_the_slab_Å": {"Sc1–Al(s)": [2.78, 2.81, 3.17], "Sc1–Sc(s)": [3.4], "C2–Sc(s)": [2.33], "H3–Sc(s)": [1.97], "H3–Al(s)": [1.99]}, "own_bonds_Å": {"Sc1–C2": 2.36, "Sc1–C4": 2.4, "C2–C4": 1.44, "Sc1–C6": 2.46, "C4–C6": 1.42, "Sc1–C8": 2.46, "C6–C8": 1.42, "Sc1–C10": 2.42, "C2–C10": 1.44, "C8–C10": 1.42}, "bader_charge_e": -0.07, "bader_charges_e": {"Sc1": 1.4, "C2": -0.45, "C4": -0.17, "C6": -0.18, "C8": -0.18, "C10": -0.17}, "work_function_eV": {"clean": 4.43, "with_it": 3.85}, "d_band_centre_of_the_bonded_atoms_when_clean_eV": 1.95, "largest_move_of_a_slab_atom_Å": 0.23, "wavenumbers_cm-1": "1004i 53 77 96 123 170 192 290 302 378 521 585 629 767 769 818 832 835 856 999 1019 1044 1102 1160 1270 1279 1331 1377 1395 3075 3095 3106 3118", "structure_Å": "Sc1 0.00 0.00 2.14; C2 -0.29 -2.34 2.25; H3 -0.63 -3.79 1.39; C4 -1.41 -1.77 2.96; H5 -2.44 -1.81 2.62; C6 -0.95 -1.10 4.12; H7 -1.57 -0.56 4.84; C8 0.46 -1.28 4.20; H9 1.11 -0.90 4.99; C10 0.85 -2.06 3.08; H11 1.88 -2.35 2.86; Sc(s) 0.03 -2.60 -0.04; Al(s) 0.07 2.38 0.05; Al(s) 1.60 -0.14 -0.16; Al(s) -1.45 -0.11 -0.23; Al(s) -1.38 -5.10 0.10"}}, "run_times": ["a search for a fragment's poses with the learned potential PET-MAD (75 atoms): 508 s on 16 vCPUs (Intel Xeon).", "a search for a step's saddles with the learned potential PET-MAD (75 atoms): 480 s on 16 vCPUs (AMD EPYC).", "rev-vdW-DF2 search for a saddle and its ends in our DFT code, with the learned potential PET-MAD choosing the steps (75 atoms): 738 s on 16 vCPUs (AMD EPYC).", "rev-vdW-DF2 relaxation of a slab in our DFT code (64 atoms): 17 s on 16 vCPUs (AMD EPYC).", "rev-vdW-DF2 single point on a slab in our DFT code, with a search for lower electronic states, 3 runs (64 to 75 atoms): 14 to 188 s each on 16 vCPUs (AMD EPYC).", "r²SCAN+rVV10 single point on a slab in our DFT code, with a search for lower electronic states, 2 runs (64 to 75 atoms): 59 to 124 s each on 16 vCPUs (AMD EPYC).", "optB88-vdW single point on a slab in our DFT code, with a search for lower electronic states, 2 runs (64 to 75 atoms): 23 to 50 s each on 16 vCPUs (AMD EPYC).", "RPBE single point on a slab in our DFT code, with a search for lower electronic states, 2 runs (64 to 75 atoms): 12 to 31 s each on 16 vCPUs (AMD EPYC).", "searches for saddles and their ends with a learned potential, and not DFT (75 atoms): 14 s on one shared H100.", "rev-vdW-DF2 force constants of an adsorbate by finite differences in our DFT code, 2 runs (75 atoms): 349 to 471 s each on 16 vCPUs (AMD EPYC)."]}